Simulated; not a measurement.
{"formula": "Sc2Ni3Ru", "space_group": "R-3m", "property": "orbital make-up of the electronic states", "method": {"name": "r²SCAN, with Löwdin's projections of the states", "program": "our DFT code", "known_error": "In our tests on 61 crystals, our DFT code and VASP agreed within 0.05 eV on a centre and 1 point on a share nine times in ten, but another choice of orbitals often changes a share by 10 to 60% of itself, and typically moves a centre by 0.1 eV, or by 0.3 for an early metal's d and 0.7 for a metal's p."}, "notes": ["Our DFT code projects the states on free atoms' orbitals, made orthogonal by Löwdin's method, and our own script averages over energy, so counts and shares are approximate.", "A shell's centre is the mean energy of the middle 80% of its filled states, over all its element's atoms, and its marks are the means around their 10% and 90% points. Its count includes its share of the bonds, so a formally empty shell has one too.", "Energies are from the Fermi level, and states are counted down to −12 eV, or −17 for Sc 3d. A shell may have gaps between its marks, so its centre is a mean and needn't be a level. Weight in a distant band can pull a mark far out, and the centre too.", "Densities of states are of both spins, and are converged to about 5%, except beside narrow peaks and in dips. Those at the Fermi level are averaged over about 0.1 eV, so beside a steep edge they take in its tail.", "The rest of the states lies in shells that aren't named, such as most elements' outer s, or in no orbital, as between the atoms. Most metals' empty p shells aren't projected on, so their neighbours' counts and shares take in part of that weight.", "The d shell of Sc is wide enough to take in part of the neighbours' states, so its weight in the filled states and at the Fermi level can be too high."], "values": {"filled_shells": {"Sc 3d": {"electrons_per_atom": 1.9, "centre_eV": -2.3, "lower_mark_eV": -4.3, "upper_mark_eV": -0.5}, "Ni 3d": {"electrons_per_atom": 8.8, "centre_eV": -2.15, "lower_mark_eV": -3.6, "upper_mark_eV": -0.8}, "Ru 4d": {"electrons_per_atom": 7.6, "centre_eV": -2.53, "lower_mark_eV": -4.3, "upper_mark_eV": -0.6}}, "states_at_the_fermi_level_per_eV_per_atom": 0.87, "mean_states_per_eV_per_atom_in_ranges_from_the_fermi_level": {"−1.5 to 0 eV": 1.36, "−0.3 to 0 eV": 0.79, "0 to 0.3 eV": 0.9, "0 to 1.5 eV": 0.9}, "shares_at_the_fermi_level_percent": {"Ni 3d": 46, "Sc 3d": 21, "Ru 4d": 19, "the rest": 14}, "states_at_the_fermi_level_per_eV_per_atom_of_its_element": {"Sc 3d": 0.54, "Ni 3d": 0.8, "Ru 4d": 0.97}}, "structure": {"cell": {"a": 4.842, "c": 12.473}, "sites": [["Sc", "6c", 0, 0, 0.3762], ["Ni", "9d", 0.5, 0, 0.5], ["Ru", "3a", 0, 0, 0]], "relaxed_in": "r²SCAN", "starting_structure": "a calculated one from the Alexandria database"}, "ground_state": {"method": "r²SCAN", "program": "our DFT code", "energy_above_hull_meV_per_atom": 19, "magnetic_order": "none"}, "notes_on_the_results": {"notes": ["Within 1.5 eV of the Fermi level the density of states, per eV and atom and averaged over about 0.1 eV, is highest (2.35) at −1.15 eV. Within 1.5 eV of the Fermi level it is lowest (0.53) at +0.95 eV.", "The remaining notes are on the crystal's structure and ground state.", "Another structure of this formula, one from Alexandria in space group P6_3/mmc, lies 15 meV per atom below the crystal."]}, "run_times": {"this_property": ["Our DFT code, r²SCAN single point with density of states (6 atoms, 9×9×9 k-mesh, 17×17×17 k-mesh for the density of states): 14 s on 16 vCPUs (AMD EPYC)."]}}